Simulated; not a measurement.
{"formula": "CdZn4Se5", "space_group": "R3m", "property": "point defect", "of": {"defect": "Se on Cd's site"}, "method": {"name": "HSE06 supercell at one k-point, with the atoms held where r²SCAN left them after a search in PBEsol, and corrected for its size", "program": "VASP 6.6.1, with our DFT code for the band gap and the permittivities, and pydefect 0.10.1 for the correction"}, "notes": ["Charges from +4 to −2 were calculated, in a supercell of 70 atoms whose images lie 10.7 Å apart. There, at one mean-value k-point, away from Γ, VASP relaxed 29 defect structures with PBEsol, and then, with r²SCAN, the best at each charge that the defect held. A relaxation stops, often at its first step in the second functional, once it is predicted to gain under 4 meV more in the first or 8 meV in the second, and that gain is counted. One that runs out of steps may have up to 50 meV left. The size correction (after Kumagai and Oba) uses a static permittivity of 9.6 to 9.8 by axis.", "Only the nearest neighbours are listed, so longer bonds may be left out.", "The remaining notes are on the crystal's structure and ground state.", "The gap in r²SCAN is typically 20 to 30% too narrow, by our tests."], "caution": "Some of these results are doubtful; see the notes after them.", "structure": {"cell": {"a": 4.061, "c": 50.14}, "sites": [["Cd", "3a", 0, 0, 0], ["Zn", "3a", 0, 0, 0.1979], ["Zn", "3a", 0, 0, 0.4018], ["Zn", "3a", 0, 0, 0.5958], ["Zn", "3a", 0, 0, 0.7998], ["Se", "3a", 0, 0, 0.0526], ["Se", "3a", 0, 0, 0.2468], ["Se", "3a", 0, 0, 0.4507], ["Se", "3a", 0, 0, 0.6445], ["Se", "3a", 0, 0, 0.8487]], "relaxed_in": "r²SCAN", "starting_structure": "a calculated one from the Alexandria database"}, "values": {"host_band_gap_eV": 1.91, "stable_charges": [2, 1, 0, -2], "transition_levels": [{"charges": "+2/+1", "above_valence_band_eV": 0.17, "below_conduction_band_eV": 1.73}, {"charges": "+1/0", "above_valence_band_eV": 0.38, "below_conduction_band_eV": 1.53}, {"charges": "0/-2", "above_valence_band_eV": 1.63, "below_conduction_band_eV": 0.27}]}, "ground_state": {"method": "r²SCAN", "program": "our DFT code", "energy_above_hull_meV_per_atom": 17, "magnetic_order": "none"}, "notes_on_the_results": {"notes": ["VASP then ran HSE06 on five of the defect's structures and on the perfect cell, with the atoms held. Those are the states that were stable in r²SCAN or might become so, and the hybrid hasn't tested any other charge. The valence-band top is the perfect cell's highest level, moved by r²SCAN's step from its k-point to the true top, and the gap of 1.9 eV is HSE06's by our DFT code.", "As the Fermi level rises through the gap, the defect's charge goes from +2 to +1, then 0, then −2. (+2/+1) lies 0.17 eV above the valence-band top and 1.73 eV below the conduction-band bottom. (+1/0) lies 0.38 eV above the valence-band top and 1.53 eV below the conduction-band bottom. (0/−2) lies 1.63 eV above the valence-band top and 0.27 eV below the conduction-band bottom. It takes more than one electron at once (negative U), and there the charge −1 lies 0.16 eV higher.", "Counting from the valence-band top, the study from r²SCAN's energies, in the same gap, has (+2/+1) at 0.16 eV; (+1/0) at 0.38 eV; (0/−2) at 1.54 eV.", "At a charge of +2, it has 4 Se at 2.43 to 2.96 Å, where Cd had 4 Se at 2.59 to 2.64 Å, and lies 0.3 Å off the site. At a charge of +1, with one unpaired electron and 77% of the atoms' spin on four Se, it has 3 Se at 2.46 to 2.52 Å, where Cd had 4 Se at 2.59 to 2.64 Å (of which 1 Se is now 3.30 Å away), and lies 0.7 Å off the site. At a charge of 0, it has 3 Se at 2.51 to 2.54 Å, where Cd had 4 Se at 2.59 to 2.64 Å (of which 1 Se is now 3.56 Å away), and lies 1.1 Å off the site. At a charge of −2, it has 1 Se at 2.35 Å and 1 Zn at 2.43 Å, where Cd had 4 Se at 2.59 to 2.64 Å (of which 3 Se are now 3.07 to 3.56 Å away), and lies 1.6 Å off the site, and one Se atom has moved 1.0 Å away from the defect's site.", "That near the valence-band top, and at so high a charge, (+2/+1) may not lie in the gap at all, given the error of the correction for the cell's size. That near the conduction-band bottom, and at so high a charge, (0/−2) may not lie in the gap at all, given the error of the correction for the cell's size.", "The charge +1 is stable by only 0.10 eV, which is within this method's error, so it may not be stable at all.", "The remaining notes are on the crystal's structure and ground state.", "Another structure of this formula, one from the Materials Project in space group I-4m2, lies 8 meV per atom below the crystal."], "on_the_method": {"known_error": "This sort of defect wasn't checked systematically, but donors' levels deeper than 0.1 eV were 0.3 eV from measured ones on average, and anion vacancies' 0.5 eV."}}, "run_times": {"this_property": ["Our DFT code, r²SCAN single point (10 atoms, 49 k-points): 9 s on 4 vCPUs (AMD EPYC).", "Our DFT code, HSE06 single point (10 atoms, 100 k-points): 84 s on 16 vCPUs (AMD EPYC).", "Our DFT code, r²SCAN single point with band energies (10 atoms, 100 k-points, bands at 4 k-points): 11 s on 4 vCPUs (AMD EPYC).", "Our DFT code, r²SCAN DFPT Γ-point phonons, permittivity and Born charges with their ground state (10 atoms, 121 k-points, further k-points of its own for the field's response): 79 s on 16 vCPUs (AMD EPYC).", "pydefect, finite-size charge corrections, 31 runs: 2 to 3 s each on 4 vCPUs, summing to 69 s.", "Its runs, timed or not, include those on the perfect crystal, and the semilocal search for the defect's structures."]}}